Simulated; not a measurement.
{"formula": "CaSnO3", "space_group": "R-3", "property": "point defect", "of": {"defect": "Cl on O's site"}, "method": {"name": "r²SCAN supercell at one k-point, searched from several starting structures in PBEsol, relaxed in VASP, given its energies by single points in our DFT code, corrected for its size, and set against HSE06's band edges", "program": "VASP 6.6.1 for the supercells' structures, with our DFT code for their energies, our DFT code for the band edges and the permittivity, and pydefect 0.10.1 for the correction", "known_error": "Twenty donors' levels were 0.15 eV from measured ones on average, but the seven deeper than 0.1 eV were 0.4 off and the worst 1.4; formation energies were 0.5 eV off for Schottky and Frenkel pairs, nearly all in halides, and a like calculation of neutral oxygen vacancies was 0.8 eV off. All those tests but the oxygen vacancies' had VASP's energies for the supercells, and not our DFT code's. The cells weren't relaxed again in our DFT code, which would usually change the energies only slightly."}, "notes": ["Charges from +1 to −1 were calculated, in a supercell of 60 atoms whose images lie 9.8 Å apart. There, at one mean-value k-point, away from Γ, VASP relaxed nine defect structures with PBEsol, and then, with r²SCAN, the best at each charge that the defect held. A relaxation stops, often at its first step in the second functional, once it is predicted to gain under 4 meV more in the first or 8 meV in the second, and that gain is counted. One that runs out of steps may have up to 50 meV left. The size correction (after Kumagai and Oba) uses a static permittivity of 10.1.", "The remaining notes are on the crystal's structure and ground state.", "A real form can lie above another if it is made at high pressure or temperature. DFT can also misrank two forms, as r²SCAN puts rutile above anatase, and hcp Co above bcc.", "The gap in r²SCAN is typically 20 to 30% too narrow, by our tests."], "caution": "Some of these results are doubtful; see the notes after them.", "values": {"host_band_gap_eV": 4.79, "stable_charges": [1, 0], "further_charges_may_be_stable": true, "transition_levels": [{"charges": "+1/0", "above_valence_band_eV": null, "below_conduction_band_eV": null}], "formation_energy_with_fermi_level_at_valence_band_top_eV": {"+1": -1.22, "0": null, "-1": 8.09}, "formation_energy_with_fermi_level_in_mid_gap_eV": 1.18, "growth_for_these_energies": {"favours_the_defect": "most", "chemical_potentials_from_elements_at_0_K_eV": {"Cl": -2.1, "O": -2.8}, "in_equilibrium_with": ["elemental Sn", "solid CaCl₂ from the Materials Project", "solid SnO₂ from the Materials Project"]}, "unpaired_electrons": {"+1": 0, "0": 1}}, "structure": {"cell": {"a": 5.502, "c": 15.3}, "sites": [["Ca", "6c", 0, 0, 0.1376], ["Sn", "6c", 0, 0, 0.3456], ["O", "18f", 0.0195, 0.3885, 0.924]], "relaxed_in": "r²SCAN", "starting_structure": "a measured one from the Crystallography Open Database"}, "ground_state": {"method": "r²SCAN", "program": "our DFT code", "energy_above_hull_meV_per_atom": 13, "magnetic_order": "none"}, "notes_on_the_results": {"notes": ["Aligned by the mean electrostatic potential, HSE06's valence-band top lies 0.77 eV below r²SCAN's, and its conduction-band bottom 0.23 eV above r²SCAN's, whose gap is 3.80 eV with the supercell's settings. These values leave out spin–orbit coupling, which hardly changes the ground state's gap. Unless it is said below, a deep level stays put while those edges move, so its depth changes by that edge's shift.", "The formation energies and levels are from single points in our DFT code with r²SCAN, at the same k-point, on the structures that VASP relaxed: the perfect cell's and the defect's at charges of +1, 0 and −1, and also as the trapped electron distorts it. The elements' energies are our DFT code's too, as the chemical potentials are. The structures, the spins, the orbitals that decide which states count and the relaxation that follows a capture are VASP's. So are r²SCAN's own gap and band edges above.", "It isn't known whether the defect can turn negative.", "At a charge of +1, it has 2 Sn at 2.43 to 2.66 Å, 2 Ca at 2.55 to 2.63 Å and 1 O at 2.95 Å, where O had 2 Sn at 2.06 to 2.12 Å, 2 Ca at 2.29 to 2.46 Å and 1 O at 2.69 Å, and lies 0.4 Å off the site. At a charge of 0 the defect has the localised electron. 38% of its orbital is on one Sn, with 40% in all on four O nearby. The Sn's 5 bonds to O, of 2.00 to 2.11 Å, lengthen by between 0.07 and 0.21 Å, and its bond to Cl, of 2.66 Å, lengthens by 0.22 Å.", "At a charge of −1 it or the atoms near it can rearrange, but the best such structure that was found misses being stable by 0.25 eV where it comes nearest: it has 2 Sn at 2.43 to 2.99 Å, 3 Ca at 2.55 to 3.30 Å and 2 O at 2.92 to 2.95 Å, where O had 2 Sn at 2.06 to 2.12 Å, 2 Ca at 2.29 to 2.46 Å and 1 O at 3.13 Å, and lies 0.6 Å off the site.", "The following capture's numbers are only for information, and aren't settled, since the energy of one of its two charges isn't. At a charge of 0 the defect can capture a hole from the valence-band top, which frees 4.26 eV. The atoms then move, by 2.8 amu^½ Å in mass-weighted distance, and give 1.39 eV to phonons, so the emission peaks at 2.87 eV. Of that relaxation, 0.36 eV is the correction for the cell's size, mostly for the ions' polarisation beyond it. The motion and its forces are only those within the cell. By the forces that set off that motion, the phonons' mean energy is 57 meV, and so the Huang–Rhys factor is 24. That makes the band 0.66 eV wide at half its height in the cold, and 0.74 eV at 300 K. The two states' parabolas cross 1.5 eV up, which is the classical barrier to capture without light. Any error in HSE06's gap passes into these energies.", "At a charge of 0 the electron is loosely trapped. In our tests such ones came out up to 1.1 eV deeper than in HSE06, so that charge's energy and levels aren't settled.", "These numbers aren't settled, and are only for information. With the Fermi level at the valence-band top, the formation energy came out at 3.05 eV at a charge of 0. A localised carrier's energy is from an orbital of the distorted cell without it, and moves with its band edge from r²SCAN to HSE06. Counted from the valence-band top, the runs put the level (+1/0) at 4.26 eV.", "Cl₂ and O₂ are taken as no richer than at 1000 K and 1 bar, and all else is at 0 K. With the Fermi level less than 1.22 eV above the valence-band top its energy is below zero, so it would form until it had pushed the Fermi level back.", "Only the nearest neighbours are listed, so longer bonds may be left out. HSE06 often makes so wide a gap too narrow, by a few tenths of an eV or, in the widest, by over 2 eV, so levels may lie further from one edge or both than is given, and one just inside the true gap may be missed. The edges' error also passes into the formation energies of charged states, and of those with a shallow or localised carrier.", "The remaining notes are on the crystal's structure and ground state.", "The crystal lies 13 meV per atom above another structure of this formula, a measured one (COD 9015404) in space group Pnma."]}, "run_times": {"this_property": ["Our DFT code, HSE06 single point with band energies (10 atoms, 50 k-points, bands at 2 k-points): 24 s on 16 vCPUs (AMD EPYC).", "Our DFT code, r²SCAN single point with band energies, 2 runs (10 atoms, 196 k-points): 8 s (bands at 4 k-points) and 12 s (bands at 16 k-points) on 4 vCPUs.", "Our DFT code, r²SCAN DFPT Γ-point phonons, permittivity and Born charges with their ground state (10 atoms, 4×4×4 k-mesh, further k-points of its own for the field's response): 13 s on 16 vCPUs (AMD EPYC).", "pydefect, finite-size charge corrections, 14 runs: 1 to 3 s each on 4 vCPUs (AMD EPYC), summing to 27 s.", "Our DFT code, r²SCAN single point, 5 runs (60 atoms, 1 k-point): from 17 s (charged cell) to 41 s on 4 vCPUs (Intel Xeon), summing to 2.2 min.", "Its runs, timed or not, include those on the perfect crystal, and any on an element, but not those behind its hull of competing phases."]}}